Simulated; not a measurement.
{"formula": "BaYMnTe4", "space_group": "P2_1/m", "property": "refractive index and optical absorption", "method": {"name": "r²SCAN+rVV10 by independent particles, moved to HSE06's gap, without excitons, local fields, phonons or spin–orbit coupling", "program": "dft", "known_error": "We have no test on magnets, and in our tests on 54 other crystals with direct gaps over 1.2 eV, it missed the refractive index measured below the gap by 3% on average."}, "notes": ["In a magnet one shift for all transitions is crude, and those within an ion's own shell, which colour many such crystals, are missing. Its magnetic order, with its orbitals, has less symmetry than the given structure, and so adds to any difference between polarisations. Domains, or warmth, would average that part out. If p, d or f levels of Te form a band edge, spin–orbit coupling mixes them, which can brighten a weak or forbidden transition, though not one that parity forbids, and can shrink the spread between polarisations.", "Spin–orbit coupling, which is left out, may change the gap and this spectrum.", "HSE06 can hold up moments and open a false gap in a compound that is really a metal, as many with one d electron or a mixed valence are.", "The onsets share the error of HSE06's gap. In our tests on eight chalcogenides of divalent manganese, HSE06 missed the measured gap by 0.3 eV on average, and was about 1 eV too narrow in the one oxide.", "The remaining notes are on the crystal's structure and ground state.", "Without a U, the gap in r²SCAN+rVV10 of a compound with moments on an open d shell can be several times too narrow.", "r²SCAN+rVV10 can choose the wrong magnetic order, or give one to a crystal that really has none."], "caution": "Some of these results are doubtful; see the notes after them.", "structure": {"cell": {"a": 7.649, "b": 6.552, "c": 9.522, "beta": 107.76}, "sites": [["Ba", "2e", 0.242, 0.25, 0.0576], ["Y", "2e", 0.2659, 0.25, 0.5637], ["Mn", "2e", 0.7415, 0.25, 0.6786], ["Te", "2e", 0.5589, 0.25, 0.3978], ["Te", "2e", 0.5676, 0.25, 0.8762], ["Te", "4f", 0.0222, 0.5092, 0.7192]], "relaxed_in": "r²SCAN+rVV10", "starting_structure": "a calculated one from the Alexandria database"}, "values": {"refractive_index_at_long_wavelengths": 4.34, "electronic_permittivity": 22.8, "refractive_index_at_589_nm": 2.93, "refractive_index_at_589_nm_by_polarisation": {"nearly perpendicular to the ac plane": 1.82, "nearly perpendicular to the ab plane": 3.37, "at 4° from a": 3.61}, "birefringence_at_long_wavelengths": 4.289, "birefringence_at_589_nm": 1.793, "abbe_number": null, "onset_of_direct_absorption_at_1_per_μm_eV": 0.59, "onset_above_band_gap_eV": 0.0, "onset_of_direct_absorption_at_10_per_μm_eV": 0.67, "direct_absorption_at_589_nm_per_μm": 14, "efficiency_of_an_ideal_solar_cell_0.5_μm_thick_by_direct_absorption_percent": 18.3}, "ground_state": {"method": "r²SCAN+rVV10", "program": "dft", "energy_above_hull_meV_per_atom": 75, "magnetic_order": "antiferromagnetic"}, "notes_on_the_results": {"notes": ["Every transition is moved up by 0.11 eV, which makes the least direct gap 0.59 eV, as in HSE06. That is also its band gap, to within 0.02 eV.", "The transition across r²SCAN+rVV10's least direct gap is forbidden or nearly so: its Kane energy 2|p|²/m is under 0.01 eV. The first transition at that point whose mean Kane energy is 1 eV or more lies 0.10 eV higher. But absorption is strong just above that gap, so the transition across the least direct gap doesn't describe the edge.", "Some polarisation reaches 1 per μm at 0.59 eV, and at 1.60 eV all of them do, a spread of 1.01 eV. The first polarisation lies at 5° from b and the last at 8° from c, 90° apart.", "Up to 8 eV, the mean ε₂, smoothed by 0.1 eV, has peaks of 47 at 0.7 eV and 9.6 at 4.4 eV.", "Light of 589 nm lies above the direct gap, so the index there is the real part of a complex one, which we haven't tested and which can change fast with the wavelength. The mean index rises by 0.4221 from 656 to 486 nm, for an Abbe number of 4.6, which doesn't count, since the crystal absorbs at or near those wavelengths.", "The mean indices, the absorption, its onsets and the efficiency are from n and k averaged over the three principal polarisations, whose permittivities are the eigenvalues of the complex tensor. The electronic permittivity is the mean of those eigenvalues in the static limit, and so needn't be the mean index squared. At 589 nm the three polarisations have indices of 1.82, 3.38 and 3.61, and coefficients 4πk/λ of 26, 5.4 and 11 per μm. The onsets that are given for single polarisations are for linear ones, which needn't be these. Where the polarisations differ much, a real film or powder can be far from their mean, depending on its grains' size and orientation.", "Sunlight (AM1.5G) offers 63.0 mA/cm² above the band gap of 0.58 eV, of which a film 500 nm thick on a mirror, with no reflection at its front, absorbs 62.7. With only the radiative loss of a perfect absorber with that gap, a film's efficiency would be 18.3%.", "The remaining notes are on the crystal's structure and ground state.", "In its magnetic order, a distortion strains the crystal by up to 1.0% and shifts atoms by up to 0.10 Å, which is averaged out in the structure that is given."]}, "run_times": {"this_property": ["HSE06 single point with band energies, 2 runs (28 atoms, 8 k-points, bands at 4 k-points, spin-polarised): 52 to 78 s each on 32 vCPUs (AMD EPYC).", "PBEsol+U single point, 2 runs (28 atoms, 4 k-points, spin-polarised): 16 to 17 s each on 4 vCPUs (AMD EPYC).", "PBEsol+U search for the lowest filling of the orbitals (28 atoms, 4 k-points, spin-polarised, light settings): 70 s on 4 vCPUs (AMD EPYC).", "r²SCAN+rVV10 single point with independent-particle optics (28 atoms, 45 k-points, 416 bands, k·p interpolation between the k-points, spin-polarised): 5.5 min on 16 vCPUs (AMD EPYC).", "r²SCAN+rVV10 single point with independent-particle optics (28 atoms, 45 k-points, 1 k-point for the optics, 97 empty bands, spin-polarised): 1.9 min on 16 vCPUs (AMD EPYC).", "Together these used 3.2 vCPU-hours."]}}